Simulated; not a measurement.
{"formula": "NaMg(SO4)F·2H2O", "space_group": "P2_1/m", "property": "infrared spectrum", "method": {"name": "r²SCAN, from the harmonic vibrations at Γ and the Born charges", "program": "dft", "known_error": "In our tests of r²SCAN on 200 measured infrared and Raman lines of 41 crystals, half of the frequencies were within 1.6% and nine in ten within 7%, soft ones worst, but no intensity was compared with a measurement."}, "notes": ["By symmetry, the optical modes are 22Ag + 17Bg, seen in Raman spectra alone; and 19Au + 23Bu, seen in infrared spectra alone.", "Only a few kinds of bond are examined in naming a mode's motion, so it may also stretch others.", "The lines are at their harmonic, transverse frequencies. Stability away from Γ wasn't calculated. Intensities are areas, averaged over directions and for a mole of the formula as it's written. A relative one has the largest as 100, and is null where symmetry forbids the line. Brackets give the direction of the field that is absorbed. Only the main shares of the kinetic energy are given.", "Harmonic stretches of bonds to H lie several per cent above the real ones.", "The remaining notes are on the crystal's structure and ground state.", "The gap in r²SCAN is typically 20 to 30% too narrow, by our tests."], "structure": {"cell": {"a": 5.687, "b": 7.201, "c": 7.171, "beta": 113.2}, "sites": [["Na", "2e", 0.37, 0.25, 0.8051], ["Mg", "2a", 0, 0, 0], ["H", "4f", 0.3006, 0.5942, 0.3748], ["H", "4f", 0.4277, 0.0708, 0.3071], ["S", "2e", 0.8518, 0.25, 0.3072], ["O", "2e", 0.1123, 0.25, 0.4599], ["O", "2e", 0.6636, 0.25, 0.4077], ["O", "4f", 0.2019, 0.5825, 0.8245], ["O", "4f", 0.33, 0.5441, 0.2595], ["F", "2e", 0.118, 0.25, 0.9823]], "relaxed_in": "r²SCAN", "starting_structure": "a measured one from the Crystallography Open Database"}, "values": {"infrared_active_lines": 42, "strongest_line_cm-1": 3603, "its_intensity_km_per_mol": 1538, "total_intensity_km_per_mol": 9464, "highest_polar_longitudinal_frequency_cm-1": 3639, "lines": [{"frequency_cm-1": 67, "symmetry": "Bg", "relative_intensity": null, "raman_active": true, "kinetic_energy": "O 72%, Na 26%", "motion": "turns SO₄ groups"}, {"frequency_cm-1": 89, "symmetry": "Au (∥ b)", "relative_intensity": 0, "raman_active": false, "kinetic_energy": "O 70%, Na 18%", "motion": "turns SO₄ groups"}, {"frequency_cm-1": 96, "symmetry": "Ag", "relative_intensity": null, "raman_active": true, "kinetic_energy": "O 69%, S 26%", "motion": "shifts SO₄ groups"}, {"frequency_cm-1": 105, "symmetry": "Au (∥ b)", "relative_intensity": 4, "raman_active": false, "kinetic_energy": "Na 43%, O 41%"}, {"frequency_cm-1": 120, "symmetry": "Bg", "relative_intensity": null, "raman_active": true, "kinetic_energy": "O 63%, S 20%", "motion": "shifts SO₄ groups"}, {"frequency_cm-1": 125, "symmetry": "Ag", "relative_intensity": null, "raman_active": true, "kinetic_energy": "O 45%, Na 41%"}, {"frequency_cm-1": 130, "symmetry": "Bu (⊥ b)", "relative_intensity": 2, "raman_active": false, "kinetic_energy": "O 48%, Na 39%"}, {"frequency_cm-1": 136, "symmetry": "Bg", "relative_intensity": null, "raman_active": true, "kinetic_energy": "O 49%, Na 41%"}, {"frequency_cm-1": 146, "symmetry": "Bu (⊥ b)", "relative_intensity": 2, "raman_active": false, "kinetic_energy": "O 41%, F 25%, Mg 15%"}, {"frequency_cm-1": 149, "symmetry": "Ag", "relative_intensity": null, "raman_active": true, "kinetic_energy": "Na 60%, O 34%"}, {"frequency_cm-1": 152, "symmetry": "Ag", "relative_intensity": null, "raman_active": true, "kinetic_energy": "F 74%, O 19%"}, {"frequency_cm-1": 166, "symmetry": "Bu (⊥ b)", "relative_intensity": 3, "raman_active": false, "kinetic_energy": "Na 46%, O 41%"}, {"frequency_cm-1": 168, "symmetry": "Au (∥ b)", "relative_intensity": 0, "raman_active": false, "kinetic_energy": "O 67%, Mg 19%"}, {"frequency_cm-1": 184, "symmetry": "Au (∥ b)", "relative_intensity": 0, "raman_active": false, "kinetic_energy": "O 56%, Mg 30%"}, {"frequency_cm-1": 187, "symmetry": "Au (∥ b)", "relative_intensity": 2, "raman_active": false, "kinetic_energy": "O 54%, Mg 17%"}, {"frequency_cm-1": 192, "symmetry": "Ag", "relative_intensity": null, "raman_active": true, "kinetic_energy": "Na 50%, O 32%"}, {"frequency_cm-1": 204, "symmetry": "Bu (⊥ b)", "relative_intensity": 2, "raman_active": false, "kinetic_energy": "Na 48%, F 25%, O 19%"}, {"frequency_cm-1": 206, "symmetry": "Ag", "relative_intensity": null, "raman_active": true, "kinetic_energy": "O 72%"}, {"frequency_cm-1": 208, "symmetry": "Bg", "relative_intensity": null, "raman_active": true, "kinetic_energy": "O 74%", "motion": "shifts H₂O groups"}, {"frequency_cm-1": 220, "symmetry": "Bg", "relative_intensity": null, "raman_active": true, "kinetic_energy": "O 85%", "motion": "shifts H₂O groups"}, {"frequency_cm-1": 230, "symmetry": "Bu (⊥ b)", "relative_intensity": 7, "raman_active": false, "kinetic_energy": "O 43%, F 24%, Na 15%"}, {"frequency_cm-1": 233, "symmetry": "Au (∥ b)", "relative_intensity": 0, "raman_active": false, "kinetic_energy": "O 57%, Mg 22%", "motion": "shifts H₂O groups"}, {"frequency_cm-1": 236, "symmetry": "Bu (⊥ b)", "relative_intensity": 3, "raman_active": false, "kinetic_energy": "F 41%, O 38%, Mg 16%"}, {"frequency_cm-1": 250, "symmetry": "Bg", "relative_intensity": null, "raman_active": true, "kinetic_energy": "O 93%", "motion": "turns SO₄ groups"}, {"frequency_cm-1": 253, "symmetry": "Au (∥ b)", "relative_intensity": 2, "raman_active": false, "kinetic_energy": "O 56%, Mg 32%"}, {"frequency_cm-1": 253, "symmetry": "Ag", "relative_intensity": null, "raman_active": true, "kinetic_energy": "O 64%, Na 21%", "motion": "shifts H₂O groups"}, {"frequency_cm-1": 280, "symmetry": "Ag", "relative_intensity": null, "raman_active": true, "kinetic_energy": "O 68%, F 22%", "motion": "shifts H₂O groups"}, {"frequency_cm-1": 288, "symmetry": "Bu (⊥ b)", "relative_intensity": 4, "raman_active": false, "kinetic_energy": "O 84%", "motion": "shifts H₂O groups"}, {"frequency_cm-1": 295, "symmetry": "Ag", "relative_intensity": null, "raman_active": true, "kinetic_energy": "F 69%"}, {"frequency_cm-1": 303, "symmetry": "Bu (⊥ b)", "relative_intensity": 2, "raman_active": false, "kinetic_energy": "O 42%, F 27%, Na 21%"}, {"frequency_cm-1": 307, "symmetry": "Au (∥ b)", "relative_intensity": 6, "raman_active": false, "kinetic_energy": "Mg 52%, O 43%"}, {"frequency_cm-1": 334, "symmetry": "Bg", "relative_intensity": null, "raman_active": true, "kinetic_energy": "O 90%", "motion": "shifts H₂O groups"}, {"frequency_cm-1": 336, "symmetry": "Bu (⊥ b)", "relative_intensity": 21, "raman_active": false, "kinetic_energy": "Mg 77%"}, {"frequency_cm-1": 355, "symmetry": "Ag", "relative_intensity": null, "raman_active": true, "kinetic_energy": "O 86%", "motion": "shifts H₂O groups"}, {"frequency_cm-1": 427, "symmetry": "Au (∥ b)", "relative_intensity": 2, "raman_active": false, "kinetic_energy": "Mg 49%, O 46%"}, {"frequency_cm-1": 432, "symmetry": "Bu (⊥ b)", "relative_intensity": 6, "raman_active": false, "kinetic_energy": "O 60%, Mg 35%"}, {"frequency_cm-1": 441, "symmetry": "Bg", "relative_intensity": null, "raman_active": true, "kinetic_energy": "F 56%, O 38%", "motion": "stretches Mg–F"}, {"frequency_cm-1": 456, "symmetry": "Au (∥ b)", "relative_intensity": 0, "raman_active": false, "kinetic_energy": "O 93%", "motion": "bends SO₄ groups"}, {"frequency_cm-1": 456, "symmetry": "Ag", "relative_intensity": null, "raman_active": true, "kinetic_energy": "O 98%", "motion": "bends SO₄ groups"}, {"frequency_cm-1": 461, "symmetry": "Bu (⊥ b)", "relative_intensity": 4, "raman_active": false, "kinetic_energy": "Mg 80%", "motion": "stretches Mg–F"}, {"frequency_cm-1": 463, "symmetry": "Bg", "relative_intensity": null, "raman_active": true, "kinetic_energy": "O 58%, F 39%"}, {"frequency_cm-1": 479, "symmetry": "Bu (⊥ b)", "relative_intensity": 5, "raman_active": false, "kinetic_energy": "O 77%, Mg 19%", "motion": "bends SO₄ groups"}, {"frequency_cm-1": 516, "symmetry": "Bg", "relative_intensity": null, "raman_active": true, "kinetic_energy": "H 69%, O 21%", "motion": "turns H₂O groups"}, {"frequency_cm-1": 518, "symmetry": "Au (∥ b)", "relative_intensity": 17, "raman_active": false, "kinetic_energy": "H 85%", "motion": "turns H₂O groups"}, {"frequency_cm-1": 533, "symmetry": "Au (∥ b)", "relative_intensity": 17, "raman_active": false, "kinetic_energy": "F 59%, Mg 39%", "motion": "stretches Mg–F"}, {"frequency_cm-1": 595, "symmetry": "Ag", "relative_intensity": null, "raman_active": true, "kinetic_energy": "O 63%, S 19%, H 17%", "motion": "bends SO₄ groups"}, {"frequency_cm-1": 600, "symmetry": "Bu (⊥ b)", "relative_intensity": 14, "raman_active": false, "kinetic_energy": "O 63%, S 18%, H 18%", "motion": "bends SO₄ groups"}, {"frequency_cm-1": 610, "symmetry": "Ag", "relative_intensity": null, "raman_active": true, "kinetic_energy": "O 75%, S 20%", "motion": "bends SO₄ groups"}, {"frequency_cm-1": 610, "symmetry": "Bu (⊥ b)", "relative_intensity": 11, "raman_active": false, "kinetic_energy": "O 72%, S 20%", "motion": "bends SO₄ groups"}, {"frequency_cm-1": 624, "symmetry": "Au (∥ b)", "relative_intensity": 0, "raman_active": false, "kinetic_energy": "O 67%, S 18%", "motion": "bends SO₄ groups"}, {"frequency_cm-1": 643, "symmetry": "Bg", "relative_intensity": null, "raman_active": true, "kinetic_energy": "O 62%, H 25%", "motion": "bends SO₄ groups"}, {"frequency_cm-1": 683, "symmetry": "Bg", "relative_intensity": null, "raman_active": true, "kinetic_energy": "H 90%", "motion": "turns H₂O groups"}, {"frequency_cm-1": 686, "symmetry": "Ag", "relative_intensity": null, "raman_active": true, "kinetic_energy": "H 83%", "motion": "turns H₂O groups"}, {"frequency_cm-1": 690, "symmetry": "Bu (⊥ b)", "relative_intensity": 5, "raman_active": false, "kinetic_energy": "H 75%, O 21%", "motion": "turns H₂O groups"}, {"frequency_cm-1": 711, "symmetry": "Au (∥ b)", "relative_intensity": 9, "raman_active": false, "kinetic_energy": "H 82%, O 15%", "motion": "turns H₂O groups"}, {"frequency_cm-1": 734, "symmetry": "Bg", "relative_intensity": null, "raman_active": true, "kinetic_energy": "H 88%", "motion": "turns H₂O groups"}, {"frequency_cm-1": 742, "symmetry": "Ag", "relative_intensity": null, "raman_active": true, "kinetic_energy": "H 80%, O 18%", "motion": "turns H₂O groups"}, {"frequency_cm-1": 792, "symmetry": "Bu (⊥ b)", "relative_intensity": 42, "raman_active": false, "kinetic_energy": "H 87%", "motion": "turns H₂O groups"}, {"frequency_cm-1": 793, "symmetry": "Ag", "relative_intensity": null, "raman_active": true, "kinetic_energy": "H 94%", "motion": "turns H₂O groups"}, {"frequency_cm-1": 801, "symmetry": "Au (∥ b)", "relative_intensity": 1, "raman_active": false, "kinetic_energy": "H 95%", "motion": "turns H₂O groups"}, {"frequency_cm-1": 870, "symmetry": "Bu (⊥ b)", "relative_intensity": 4, "raman_active": false, "kinetic_energy": "H 88%", "motion": "turns H₂O groups"}, {"frequency_cm-1": 969, "symmetry": "Bu (⊥ b)", "relative_intensity": 10, "raman_active": false, "kinetic_energy": "O 87%", "motion": "stretches S–O"}, {"frequency_cm-1": 973, "symmetry": "Ag", "relative_intensity": null, "raman_active": true, "kinetic_energy": "O 92%", "motion": "stretches S–O"}, {"frequency_cm-1": 1042, "symmetry": "Bu (⊥ b)", "relative_intensity": 50, "raman_active": false, "kinetic_energy": "O 62%, S 36%", "motion": "stretches S–O antisymmetrically"}, {"frequency_cm-1": 1059, "symmetry": "Ag", "relative_intensity": null, "raman_active": true, "kinetic_energy": "O 58%, S 38%", "motion": "stretches S–O antisymmetrically"}, {"frequency_cm-1": 1095, "symmetry": "Au (∥ b)", "relative_intensity": 42, "raman_active": false, "kinetic_energy": "O 56%, S 44%", "motion": "stretches S–O antisymmetrically"}, {"frequency_cm-1": 1128, "symmetry": "Bg", "relative_intensity": null, "raman_active": true, "kinetic_energy": "O 55%, S 44%", "motion": "stretches S–O antisymmetrically"}, {"frequency_cm-1": 1209, "symmetry": "Ag", "relative_intensity": null, "raman_active": true, "kinetic_energy": "O 56%, S 44%", "motion": "stretches S–O antisymmetrically"}, {"frequency_cm-1": 1218, "symmetry": "Bu (⊥ b)", "relative_intensity": 30, "raman_active": false, "kinetic_energy": "O 55%, S 43%", "motion": "stretches S–O antisymmetrically"}, {"frequency_cm-1": 1615, "symmetry": "Au (∥ b)", "relative_intensity": 2, "raman_active": false, "kinetic_energy": "H 94%", "motion": "bends H₂O groups"}, {"frequency_cm-1": 1659, "symmetry": "Bu (⊥ b)", "relative_intensity": 11, "raman_active": false, "kinetic_energy": "H 94%", "motion": "bends H₂O groups"}, {"frequency_cm-1": 1696, "symmetry": "Bg", "relative_intensity": null, "raman_active": true, "kinetic_energy": "H 94%", "motion": "bends H₂O groups"}, {"frequency_cm-1": 1733, "symmetry": "Ag", "relative_intensity": null, "raman_active": true, "kinetic_energy": "H 94%", "motion": "bends H₂O groups"}, {"frequency_cm-1": 3424, "symmetry": "Au (∥ b)", "relative_intensity": 68, "raman_active": false, "kinetic_energy": "H 95%", "motion": "stretches O–H"}, {"frequency_cm-1": 3429, "symmetry": "Bg", "relative_intensity": null, "raman_active": true, "kinetic_energy": "H 94%", "motion": "stretches O–H"}, {"frequency_cm-1": 3459, "symmetry": "Ag", "relative_intensity": null, "raman_active": true, "kinetic_energy": "H 93%", "motion": "stretches O–H"}, {"frequency_cm-1": 3461, "symmetry": "Bu (⊥ b)", "relative_intensity": 56, "raman_active": false, "kinetic_energy": "H 96%", "motion": "stretches O–H symmetrically"}, {"frequency_cm-1": 3527, "symmetry": "Bg", "relative_intensity": null, "raman_active": true, "kinetic_energy": "H 94%", "motion": "stretches O–H"}, {"frequency_cm-1": 3528, "symmetry": "Au (∥ b)", "relative_intensity": 47, "raman_active": false, "kinetic_energy": "H 94%", "motion": "stretches O–H"}, {"frequency_cm-1": 3557, "symmetry": "Ag", "relative_intensity": null, "raman_active": true, "kinetic_energy": "H 95%", "motion": "stretches O–H"}, {"frequency_cm-1": 3603, "symmetry": "Bu (⊥ b)", "relative_intensity": 100, "raman_active": false, "kinetic_energy": "H 93%", "motion": "stretches O–H antisymmetrically"}]}, "ground_state": {"method": "r²SCAN", "program": "dft", "energy_above_hull_meV_per_atom": 0, "magnetic_order": "none"}, "notes_on_the_results": {"notes": ["The Born charges, as means over directions and each element's atoms, are 1.15 for Na, 2.08 for Mg, 0.59 for H, 3.34 for S, −1.31 for O and −1.07 for F. A line's dipole needn't follow from the mean Born charges, since their principal values run from 0.27 to 1.12 for H and from −2.54 to −0.81 for O."]}, "run_times": {"this_property": ["r²SCAN DFPT Γ-point phonons, permittivity and Born charges with their ground state (28 atoms, 40 k-points, further k-points of its own for the field's response): 49 s on 16 vCPUs (AMD EPYC)."]}}